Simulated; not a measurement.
{"material": "amorphous Zn₇₃Al₂₇ oxide", "nominal_atomic_percent": {"Al": 12.65, "O": 53.16, "Zn": 34.19}, "how_its_cells_were_made": "The learned potential PET-MAD-S 1.6 cooled 6 melts of about 98 atoms (starting temperature 3100 to 3600 K) at 68 to 80 K/ps, with its pressure corrected to DFT's, to 45% of their starting temperature, and then to 300 K in a few ps. VASP, in r²SCAN+rVV10 without spin, then relaxed each glass's atoms and volume at 0 K. Springs kept the hot anions from pairing. So fast a quench leaves more disorder than a real glass has, and the composition may really crystallise or unmix.", "cell": "Number 4 of 6. One cell's values scatter about the glass's.", "atoms_in_the_cell": {"Al": 12, "O": 52, "Zn": 34}, "structure": {"method": "A learned potential's quench, last relaxed in r²SCAN+rVV10 by our DFT code.", "cubic_cell_side_angstrom": 10.599, "positions_angstrom": {"Al": [[4.22, 10.23, 1.57], [7.37, 1.72, 7.25], [2.94, 7.37, 6.9], [8.36, 3.46, 2.42], [5.72, 6.71, 5.45], [0.67, 6.95, 3.49], [5.77, 2.36, 1.34], [4.41, 7.02, 0.75], [0.49, 5.75, 6.68], [4.55, 3.12, 8.28], [2.1, 1.64, 8.91], [9.5, 5.89, 9.35]], "O": [[5.14, 4.75, 8.52], [8.14, 10.31, 3.86], [9.5, 3.45, 3.75], [3.37, 10.42, 5.61], [5.09, 1.75, 4.49], [3.17, 2.96, 9.41], [6.9, 0.23, 6.37], [0.57, 1.71, 9.77], [2.91, 0.09, 9.18], [7.25, 3.34, 6.46], [1.19, 7.9, 10.17], [0.24, 4.08, 6.43], [0.48, 10.53, 4.5], [9.58, 9.69, 8.86], [10.58, 10.2, 1.38], [2.2, 5.81, 7.23], [3.26, 5.75, 0.18], [7.56, 5.05, 2.1], [5.58, 5.12, 4.75], [6.19, 3.2, 10.5], [3.94, 8.73, 0.7], [1.91, 8.26, 3.58], [3.86, 3.22, 6.67], [6.54, 6.75, 7.01], [8.1, 4.81, 9.15], [1.64, 8.59, 6.98], [7.55, 8.59, 1.6], [9.33, 9.01, 6.2], [0.5, 6.7, 5.21], [9.03, 7.17, 10.5], [9.94, 6.52, 7.78], [1.55, 3.02, 1.46], [3.72, 7.66, 8.45], [9.19, 2.96, 0.97], [9.18, 1.57, 6.68], [9.7, 7.75, 3.1], [5.53, 1.67, 8.0], [2.01, 2.79, 4.34], [4.98, 9.8, 3.12], [7.04, 2.26, 2.54], [6.77, 7.62, 4.42], [4.88, 6.71, 2.37], [6.6, 9.29, 8.92], [7.93, 1.41, 8.95], [5.32, 0.74, 0.74], [4.49, 3.36, 2.06], [0.36, 5.12, 9.91], [5.86, 6.88, 10.32], [1.62, 1.46, 7.22], [2.75, 0.5, 2.09], [0.94, 5.64, 2.4], [4.12, 7.51, 5.63]], "Zn": [[5.0, 0.67, 6.17], [5.39, 3.42, 5.44], [3.16, 3.81, 0.69], [3.52, 2.16, 3.32], [8.09, 2.97, 10.03], [0.62, 8.77, 5.32], [6.07, 8.21, 2.76], [6.09, 0.52, 9.52], [9.88, 0.99, 8.48], [1.31, 9.9, 2.8], [6.33, 5.06, 10.2], [5.7, 5.04, 2.84], [0.76, 3.77, 3.14], [0.19, 3.48, 0.11], [6.97, 4.96, 7.5], [5.62, 7.64, 8.41], [3.35, 5.59, 8.83], [9.27, 3.28, 5.66], [8.46, 8.28, 4.65], [7.36, 8.27, 10.35], [1.79, 1.09, 5.25], [9.28, 0.32, 5.26], [2.74, 8.87, 9.77], [8.97, 9.72, 2.29], [10.49, 8.35, 7.88], [3.68, 8.9, 4.32], [1.3, 6.27, 0.59], [6.52, 0.69, 3.75], [8.49, 6.73, 1.87], [10.22, 8.9, 10.54], [7.91, 9.52, 7.49], [2.61, 10.25, 7.35], [2.05, 3.47, 6.28], [1.08, 1.18, 1.04]]}}, "density": {"method": "The volume that VASP's r²SCAN+rVV10 gave after the learned potential's quench.", "known_error": "It was 4% from the measured density (root mean square) in 45 oxide glasses and dense films.", "g_per_cm3": 4.71}, "thermal_conductivity": {"method": "Calculated by the harmonic theory of Allen and Feldman, in r²SCAN+rVV10 without spin, by our plane-wave PAW DFT code. That relaxed the cell's atoms again at its volume, to 0.003 eV/Å, and found its force constants by perturbation theory, at 500 eV and Γ. They were interpolated to 4×4×4 wavevectors, with the long-ranged forces of the Born charges. A mode's diffusivity sums its couplings to the others by the heat flux, and we gave that sum's delta function a Gaussian's standard deviation of 1.1 meV, which is four spacings of the lower half of the modes. The modes have Bose–Einstein statistics, and the structure is frozen at every temperature. Anharmonicity, the long free paths of sound waves, any electrons' heat and a film's interfaces are left out.", "known_error": "It usually reads low, and it failed its check on films. For about 55 bulk oxide glasses at room temperature, it gave a median 0.8 of the measured value, and 0.65 to 1.1 for eight in ten. About a quarter of those were measured as diffusivities, which we multiplied by our own heat capacities. For 19 oxide and nitride films the median was 0.8 too, but that range was 0.5 to 1.6, and it predicted the changes between one laboratory's films no better than assuming none. In–Zn and In–Ga–Zn oxides read 0.45 to 0.75, and no oxide of Hf or Zr could be checked. Other temperatures are nearly unchecked, and the cold values can be much lower still, as Si₃N₄'s was at 100 K.", "at_300_k_w_per_m_k": 0.713, "along_x_y_and_z_at_300_k_w_per_m_k": [0.714, 0.686, 0.738], "by_temperature_w_per_m_k": {"100 K": 0.419, "150 K": 0.537, "200 K": 0.617, "250 K": 0.673, "300 K": 0.713, "400 K": 0.762, "500 K": 0.79, "600 K": 0.807}}, "dielectric_response": {"method": "Perturbation theory in r²SCAN+rVV10 by our DFT code, on a shifted 2×2×2 mesh, with the ions' part from the harmonic modes at Γ. One soft mode can dominate that part in a cell.", "known_error": "These weren't themselves checked against measurements. In 356 oxide cells both constants were a median 2% above those of a method in VASP, whose static constant erred by about 25% against measured oxides. That one was 1.6 to 1.8 times too high for five of nine films with much La or Zr, and only 0.4 to 0.6 of the four highest measured constants, those of Nb₂O₅, SrTa₂O₆, LaLuO₃ and a bismuth borate.", "electronic_dielectric_constant": 3.53, "static_dielectric_constant": 13.8, "mean_born_charges_e": {"Al": 2.62, "O": -1.94, "Zn": 2.05}}, "run_times": ["r²SCAN+rVV10 relaxation, perturbation theory with a field and Allen–Feldman sums in our DFT code (98 atoms): 454 s on 16 vCPUs (AMD EPYC)."]}